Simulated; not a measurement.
{"formula": "MnCrSbF6", "space_group": "C2/c", "property": "effective masses", "method": {"name": "r²SCAN+U without spin–orbit coupling or phonons, as the bare bands' conductivity masses, averaged over each edge's carriers at 300 K", "program": "The DFT code and BoltzTraP2 26.3.1"}, "notes": ["A carrier's mass is the harmonic mean over directions.", "The distance to the next band is the least at one k-point, among the states within 0.1 eV of the edge.", "The masses are averaged over magnetic domains.", "Spin–orbit coupling on its heavy atoms can change the masses markedly.", "The moments are held in their order, which a real crystal may have lost at 300 K. Another order, even of nearly the same energy, can halve or double a heavy mass.", "Values are capped at 50 mₑ. A heavier mass is only rough, and the interpolation's noise can make it far too light.", "These masses can depend strongly on the U, and with the same U two codes differed by a quarter in one of our tests. Real carriers in such a crystal may hop as small polarons, which are left out.", "The remaining notes are on the crystal's structure and ground state.", "In our tests on five chlorides and bromides, the gap in r²SCAN with a U was up to 1.5 eV too narrow. We have tested no fluoride, whose gap may be several eV too narrow.", "r²SCAN+U can choose the wrong magnetic order, or give one to a crystal that really has none.", "With a U, an order of the d orbitals can distort a crystal far more than it really does."], "caution": "Some of these results are doubtful; see the notes after them.", "values": {"electron_mass_mₑ": 13, "electron_masses_by_direction_mₑ": {"along [10−1]": 7.7, "along b": 14, "at 28° from the normal to the bc plane": 27}, "electron_density_of_states_mass_mₑ": 6.7, "effective_density_of_conduction_states_at_300_K_per_cm3": 4.3e+20, "distance_to_the_next_conduction_band_of_its_spin_eV": 0.0, "hole_mass_mₑ": 18, "hole_masses_by_direction_mₑ": {"at 17° from [101]": 12, "along b": 15, "at 16° from [10−1]": "over 50"}, "hole_density_of_states_mass_mₑ": 14, "effective_density_of_valence_states_at_300_K_per_cm3": 1.3e+21, "distance_to_the_next_valence_band_of_its_spin_eV": 0.0}, "structure": {"cell": {"a": 6.054, "b": 9.086, "c": 10.884, "beta": 101.6}, "sites": [["Mn", "4e", 0, 0.3408, 0.25], ["Cr", "4e", 0, 0.6807, 0.25], ["Sb", "4a", 0, 0, 0], ["F", "8f", 0.0865, 0.4794, 0.6512], ["F", "8f", 0.1024, 0.1837, 0.1323], ["F", "8f", 0.1389, 0.1649, 0.654]], "relaxed_in": "r²SCAN+U (U = 1.7 eV on Mn and 1 eV on Cr)", "starting_structure": "a calculated one from the Alexandria database"}, "ground_state": {"method": "r²SCAN+U", "program": "dft", "energy_above_hull_meV_per_atom": 306, "magnetic_order": "antiferromagnetic"}, "notes_on_the_results": {"notes": ["Holes: 11.8 mₑ at 17° from [101], 15.1 along b and 63 at 16° from [10−1], with a harmonic mean of 18.0. Their density-of-states mass, with all bands and valleys, is 14.1 mₑ. At the edge's own wavevector, the next band of its spin lies 0.07 eV lower. Among the states within 0.1 eV of the edge, that vertical distance falls to zero.", "The gap of these bands, 1.34 eV, is well under HSE06's, 2.35, but HSE06 can overstate the gaps of such compounds, so either may be the nearer.", "The magnetic cell is twice as large as the crystal's primitive cell. That folds the bands, so the next band can be the same one, brought from another wavevector.", "The remaining notes are on the crystal's structure and ground state.", "The crystal's relaxation began in space group P-31c with 18 atoms in the primitive cell, and didn't keep that symmetry.", "Started from a learned potential's guess instead, DFT relaxes the crystal into another form, with space group C2/c and 16.65 Å³ per atom, which is 9 meV per atom lower.", "Another structure of this formula, one from Alexandria in space group C2/c too but with its atoms arranged differently, lies 9 meV per atom below the crystal."], "on_the_method": {"known_error": "We have no test on magnets or on bands as narrow as its electrons' and holes', whose masses depend strongly on the functional and the U, and whose real carriers often hop as small polarons."}}, "run_times": {"this_property": ["r²SCAN+U single point with band energies, 6 runs (36 atoms, 72 k-points, spin-polarised): from 39 s (bands at 7 k-points) to 4.7 min (bands at 320 k-points) on 16 vCPUs (AMD EPYC), summing to 15 min.", "BoltzTraP2, band interpolation and Boltzmann transport (36 atoms, 12 bands, 308 irreducible k-points): 6 s on 4 vCPUs (AMD EPYC).", "Together these used 4.0 vCPU-hours."]}}